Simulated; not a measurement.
{"formula": "V2IrB2", "space_group": "Pnnm", "property": "pair of antisites", "of": {"defect": "Ir and V on each other's sites", "charge": 0}, "method": {"name": "r²SCAN supercell, relaxed in a fixed cell", "program": "dft", "known_error": "It wasn't checked against measurement; in our tests larger cells changed it by up to 0.52 eV, and may change it by more where the two atoms aren't neighbours or leave their sites."}, "notes": ["Two nearby atoms of unlike elements, from among B, Ir and V, were exchanged in a supercell of 80 atoms that repeats every 9.4 Å, and all atoms were relaxed in the fixed cell.", "An element's sites are numbered in the order in which the structure lists them.", "The values leave out spin–orbit coupling."], "values": {"energy_to_exchange_two_nearby_atoms_eV": 0.93}, "structure": {"cell": {"a": 7.134, "b": 9.226, "c": 3.074}, "sites": [["V", "4g", 0.0737, 0.1397, 0], ["V", "4g", 0.3153, 0.8677, 0], ["Ir", "4g", 0.1274, 0.6043, 0], ["B", "4g", 0.3755, 0.2678, 0], ["B", "4g", 0.3854, 0.4604, 0]], "relaxed_in": "r²SCAN", "starting_structure": "a calculated one from the Materials Project"}, "ground_state": {"method": "r²SCAN", "program": "dft", "energy_above_hull_meV_per_atom": 50, "magnetic_order": "none"}, "notes_on_the_results": {"notes": ["The cheapest pair that stays exchanged is Ir–V2 (2.70 Å), whose exchange takes 0.93 eV.", "The mean distance to the atoms that were nearest to each site goes from 2.19 to 2.22 Å with V on Ir's site (3 B) and from 2.26 to 2.21 Å with Ir on V2's site (4 B).", "The swap is set against the supercell relaxed without it, which lies 0.06 eV under the undistorted crystal. A learned potential (PET-OMat) gave DFT its first guesses. It finds the crystal itself ready to distort, as DFT does, so it didn't look for other minima, and one may be lower. Also relaxed: Ir–V2 (2.78 Å), 0.07 eV higher; Ir–V2 (2.72 Å), 0.15 eV higher; Ir–V1 (2.76 Å), 0.47 eV higher; Ir–V1 (2.65 Å), 0.48 eV higher; B1–V2 (3.98 Å), 5.41 eV higher; B2–V2 (3.70 Å), 6.08 eV higher. Part of that comparison is only on the relaxation's coarser k-points. B1–V2 (2.25 Å), B2–V2 (2.27 Å), B1–V1 (2.26 Å), B2–V1 (2.24 Å) and B1–V2 (2.54 Å) don't count, since on relaxing one of the two atoms goes back to its own site. Further pairs were relaxed only with that potential, which puts B1–Ir (2.15 Å), B2–Ir (2.27 Å), B2–V1 (2.28 Å) and 4 more higher, though it can misrank them."]}, "run_times": {"this_property": ["The learned potential PET-OMat, relaxations of a supercell with an antisite pair, 2 runs (80 atoms): 41 s (5 defect positions) and 94 s (14 defect positions) on 16 vCPUs.", "r²SCAN relaxation in a fixed cell, 14 runs (80 atoms, 3×3×3 k-mesh): from 85 s (6 steps) to 6.5 min (16 steps) on 16 vCPUs (Intel Xeon), summing to 47 min.", "r²SCAN single point, 30 runs: from 23 s (20 atoms, 768 k-points) to 7.5 min (80 atoms, 192 k-points) on 16 vCPUs (Intel Xeon), summing to 1.9 h.", "r²SCAN single point (20 atoms, 108 k-points): 21 s on 4 vCPUs (Intel Xeon).", "Together these used 43 vCPU-hours.", "Its runs, timed or not, include those on the perfect crystal."]}}